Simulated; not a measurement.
{"formula": "AlN", "space_group": "P6_3mc", "property": "relaxed structure and formation energy", "method": {"name": "r²SCAN", "program": "dft", "known_error": "On compounds other than oxides and halides in our tests, it missed measured formation enthalpies by 0.06 eV per atom and volumes by 1.6% on average. Its competing phases and elements may have used one too. Put on one zero, their energies agreed within 0.13 meV per atom in nine of ten, but about one magnetic run in fifty ended in another state."}, "notes": ["A learned potential took the relaxation's first steps, and DFT finished it. No distortion of lower symmetry was looked for, except any that an order of spins or orbitals brings, so the crystal may be unstable against one.", "The hull is built from a list of measured and predicted phases of these elements, in the same method. Most of those were relaxed by a learned potential and then loosely by DFT, which in a few left the potential's cell as it was.", "The formation energy is relative to fcc Al and N₂ molecules.", "The gap in r²SCAN is typically 20 to 30% too narrow, by our tests."], "values": {"formation_energy_eV_per_atom": -1.631, "energy_above_hull_meV_per_atom": 0, "cohesive_energy_eV_per_atom": 5.82, "band_gap_eV": 4.88, "gap_is_direct": true, "least_direct_gap_eV": 4.88, "density_g_per_cm3": 3.27, "volume_Å3_per_atom": 10.4, "magnetic_order": "none", "dimensions_of_bonding": 3, "is_polar": true, "nearest_neighbours_Å": {"Al–N": 1.89}, "neighbours": {"Al": "4 N (3 at 1.89 and 1 at 1.90 Å) [AlN₄ tetrahedron]", "N": "4 Al (3 at 1.89 and 1 at 1.90 Å)"}, "shortest_distances_of_other_pairs_Å": {"Al–Al": 3.07}, "lowest_mixture_of_other_formulas": [{"formula": "N2", "space_group": "Pa-3", "share_of_atoms": 0.5, "formation_energy_eV_per_atom": -0.016, "structure_is_from": "the Materials Project"}, {"formula": "Al", "share_of_atoms": 0.5}], "energy_above_that_mixture_meV_per_atom": -1623}, "measured": ["Measured at an unlisted temperature: a = 3.111 Å and c = 4.978 Å (Wyckoff, Crystal Structures, volume 1, 1963; COD 9008860). The relaxed volume is 0.2% smaller. In the measured cell, the relaxed fractional coordinates put every atom within 0.01 Å of its measured place.", "The measured enthalpy of formation is −1.65 eV per atom, at 298 K, taken here to be of the form with space group P6_3mc (quoted by Friedrich and Curtarolo, arXiv:2310.18187, 2023).", "The measured cohesive energy is 5.85 eV per atom, with the zero-point energy taken out (quoted by Goldzak et al., arXiv:2208.04865, 2022).", "The measured band gap is 6.09 eV, at 10 K, by cathodoluminescence, on a homoepitaxial film, taken here to be of the form with space group P6_3mc (van Deurzen et al., arXiv:2305.10542, 2023).", "The measured binding energy of the exciton is 0.057 eV, for the Γ₅ exciton, at 10 K, by cathodoluminescence, on a homoepitaxial film (van Deurzen et al., arXiv:2305.10542, 2023).", "The measured slope of the gap with temperature is −0.58 meV/K, at 295 K (quoted by Wu et al., Journal of Applied Physics, 2003).", "The measured zero-point shift of the gap is −350 meV, from extrapolating the gap's dependence on temperature (quoted by Miglio et al., arXiv:2011.12765, 2020).", "Another published value of the zero-point shift of the gap is −483 meV, from extrapolating the gap's dependence on temperature (quoted by Miglio et al., arXiv:2011.12765, 2020).", "The measured positron lifetime in the perfect crystal is about 155 ps, at a low temperature, by positron annihilation spectroscopy, on a bulk crystal (Tuomisto et al., Journal of Crystal Growth, 2008).", "The measured bulk modulus is 211 GPa (quoted by Toher et al., arXiv:1611.05714, 2016).", "The measured isotropic shear modulus is 130 GPa, at 295 K, by ultrasonic pulse-echo overlap, on a polycrystalline ceramic (Dodd et al., Journal of Materials Science, 2001).", "The measured isotropic Young's modulus is 320 GPa, at 295 K, by ultrasonic pulse-echo overlap, on a polycrystalline ceramic (Dodd et al., Journal of Materials Science, 2001).", "The measured isotropic Poisson's ratio is 0.234, at 295 K, by ultrasonic pulse-echo overlap, on a polycrystalline ceramic (Dodd et al., Journal of Materials Science, 2001).", "The measured hardness is 17.7 GPa, under a load of 0.5 N, at room temperature, by Vickers indentation, on the (0001) face of a single crystal (Yonenaga, Chemistry for Sustainable Development, 2001).", "The measured longitudinal speed of sound is 10.92 km/s, from the single-crystal elastic constants (assessed by Råsander and Moram, arXiv:1804.06924, 2018).", "The measured transverse speed of sound is 6.4 km/s, from the single-crystal elastic constants (assessed by Råsander and Moram, arXiv:1804.06924, 2018).", "The measured Debye temperature is 966 K, from the single-crystal elastic constants (assessed by Råsander and Moram, arXiv:1804.06924, 2018).", "The measured heat capacity is 15.05 J/(K·mol of atoms), at 300 K (quoted by Nath et al., arXiv:1603.06924, 2016).", "The measured standard entropy is 10.1 J/(K·mol of atoms), at 298 K (quoted by the CRC Handbook of Chemistry and Physics, 2000).", "The measured linear thermal expansion is 2.56 × 10⁻⁶/K, at room temperature (quoted by Schick et al., arXiv:1701.03966, 2017).", "The measured linear thermal expansion is 2.23 × 10⁻⁶/K, along c, at 300 K (quoted by Adachi, Properties of Semiconductor Alloys, 2009).", "Another published value of the linear thermal expansion is 4.2 × 10⁻⁶/K, along c, from 293 to 1,073 K (quoted by Råsander and Moram, arXiv:1710.07090, 2017). Expansion usually quickens as a crystal warms, so a value that takes in higher temperatures tends to lie above the one at 300 K.", "The measured linear thermal expansion is 3.04 × 10⁻⁶/K, in the basal plane, at 300 K (quoted by Adachi, Properties of Semiconductor Alloys, 2009).", "Another published value of the linear thermal expansion is 5.3 × 10⁻⁶/K, in the basal plane, from 293 to 1,073 K (quoted by Råsander and Moram, arXiv:1710.07090, 2017). Expansion usually quickens as a crystal warms, so a value that takes in higher temperatures tends to lie above the one at 300 K.", "The measured thermal conductivity of the lattice is 321 W/(m K), along c, at room temperature, by time-domain thermoreflectance, on a thick single-crystal film (Cheng et al., arXiv:1911.01595, 2019).", "The measured static permittivity is 9.32, along c (quoted by Wang et al., arXiv:2506.09240, 2025).", "The measured static permittivity is 7.76, in the basal plane (quoted by Wang et al., arXiv:2506.09240, 2025).", "The measured electronic permittivity is 4.35, along c (quoted by Wang et al., arXiv:2506.09240, 2025).", "The measured electronic permittivity is 4.16, in the basal plane (quoted by Wang et al., arXiv:2506.09240, 2025).", "The measured piezoelectric coefficient d₃₃ is 5.1 pC/N (quoted by Fei et al., arXiv:1508.06222, 2015).", "The measured quadrupole coupling of its Al atoms is 1.914 MHz, for ²⁷Al, by nuclear magnetic resonance, on a single crystal (Zeman et al., Molecules, 2020).", "The measured quadrupole coupling of its N atoms is 0.00819 MHz, for ¹⁴N, by nuclear magnetic resonance, on a single crystal (Zeman et al., Molecules, 2020).", "The measured binding energy of the core level of its N atoms is 393.87 eV, for the 1s line, counted from the valence band's top, at room temperature, by x-ray photoemission, on a film (Veal et al., Applied Physics Letters, 2008).", "The measured elastic constants are C₁₁ = 410.5 GPa, C₁₂ = 148.5 GPa, C₁₃ = 98.9 GPa, C₃₃ = 388.5 GPa and C₄₄ = 124.6 GPa, at room temperature, by vibrational spectroscopy, on a single crystal (quoted by Yousefpour and Bhattacharya, arXiv:2612.09144, 2026).", "The measured elastic constant C₆₆ is 130 GPa (quoted by Vashishta et al., Journal of Applied Physics, 2011).", "A measured enthalpy of formation is usually for about 298 K, and from the elements in their standard states. It includes zero-point motion and the heat that the compound and its elements take up from 0 K, which a calculated formation energy leaves out.", "A measured cohesive energy includes spin–orbit coupling, which usually lowers it, and which matters only with heavier elements. Zero-point motion, which a calculated one leaves out, lowers it too, unless that has been taken out.", "A measured gap includes the effects of vibrations and of spin–orbit coupling, which usually narrow it, and an optical one is lower again by the exciton's binding. Where the gap is indirect, a value that isn't said to be direct or indirect may be the lowest direct gap.", "Measured: band gap 6.2 eV (2H, 300 K).", "Measured: band gap 6.28 eV.", "Measured: band gap 6.3 eV (hexagonal).", "Measured: band gap 6.2 eV (adamantine, 300 K).", "Measured: band gap 6.2 eV (wurtzite, 300 K, direct).", "Measured: band gap 6.28 eV (wurtzite, 300 K).", "Measured: cohesive energy 5.76 eV per atom (heats of formation).", "Measured: cohesive energy 267 kcal/mol.", "Measured: density 3.3 g/cm³ (ceramic, AlN > 97%).", "Measured: density 3.2 g/cm³ (hexagonal).", "Measured: density 3.255 g/cm³.", "Measured: formation enthalpy -318 kJ/mol (298 K, Kubaschewski thermochemical tables).", "Measured: formation enthalpy -302 kJ/mol.", "Measured: formation enthalpy -318 kJ/mol (hexagonal, 298.15 K).", "Measured: volume 10.43 Å³/atom (diffraction)."], "structure": {"cell": {"a": 3.107, "c": 4.979}, "sites": [["Al", "2b", "1/3", "2/3", 0], ["N", "2b", "1/3", "2/3", 0.3816]], "relaxed_in": "r²SCAN", "before_relaxation": {"source": "a measured one from the Crystallography Open Database", "space_group": "P6_3mc", "cell": {"a": 3.111, "c": 4.978}, "sites": [["Al", "2b", "1/3", "2/3", 0], ["N", "2b", "1/3", "2/3", 0.385]]}}, "notes_on_the_results": {"notes": ["Through its 4 N, Al shares corners with 12 Al (Al–N–Al 108 to 111°).", "Only estimates put some other structures of this formula higher, so one may still be lower. They rest partly on a stored DFT result in the DFT code's r²SCAN, and partly on structures that a learned potential relaxed, and DFT didn't. The nearest are in space groups F-43m, P6_3/mmc and Fm-3m, and are estimated to lie about 25, 105 and 165 meV per atom higher.", "The relaxed crystal is itself among the listed phases, one from the Materials Project, and the Materials Project or the COD lists a sample in its space group.", "No moments survive from a start with parallel spins.", "The band gap is direct, at Γ."]}, "run_times": {"relaxation_and_ground_state": ["r²SCAN single point, 2 runs (4 atoms): 4 s (320 k-points, spin-polarised) and 5 s (1,152 k-points) on 4 vCPUs (Intel Xeon).", "r²SCAN relaxation (4 atoms, 320 k-points, 5 steps): 5 s on 4 vCPUs (Intel Xeon).", "r²SCAN single point with band energies, 2 runs (4 atoms, 320 k-points): 6 s (bands at 129 k-points) and 6 s (bands at 3 k-points) on 4 vCPUs (Intel Xeon).", "Together these used 1.7 vCPU-minutes."]}}